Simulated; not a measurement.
{"formula": "Sr2CaTi3O9", "space_group": "P4/mmm", "property": "electronic permittivity and Born charges", "method": {"name": "HSE06 perturbation theory, with the ions held, on the structure from r²SCAN", "program": "dft", "known_error": "In our tests of HSE06 on 19 crystals without moments, the electronic permittivity was typically 2% from the measured one, and at worst 35% too low."}, "notes": ["The indices and the reflectance, at normal incidence, hold well below the gap and above the vibrations, and the polarisability is by Clausius and Mossotti's relation.", "Tensors have x along a and y in the plane of a and b, and a Born tensor is that of the atom at its site's listed position, with a row for each direction of the field. An element's sites are numbered in the structure's order.", "The remaining notes are on the crystal's structure and ground state.", "The gap in r²SCAN is typically 20 to 30% too narrow, by our tests."], "caution": "Some of these results are doubtful; see the notes after them.", "structure": {"cell": {"a": 3.889, "c": 11.664}, "sites": [["Sr", "2g", 0, 0, 0.3318], ["Ca", "1a", 0, 0, 0], ["Ti", "1d", 0.5, 0.5, 0.5], ["Ti", "2h", 0.5, 0.5, 0.1638], ["O", "1c", 0.5, 0.5, 0], ["O", "2e", 0, 0.5, 0.5], ["O", "2h", 0.5, 0.5, 0.3321], ["O", "4i", 0, 0.5, 0.1622]], "relaxed_in": "r²SCAN", "starting_structure": "a calculated one from the Materials Project"}, "values": {"electronic_permittivity": 5.05, "refractive_index": 2.25, "principal_refractive_indices": [2.247, 2.247, 2.247], "birefringence": 0.0, "reflectance_below_the_gap": 0.147, "electronic_polarisability_Å3_per_formula_unit": 24.2, "electronic_permittivity_tensor": [[5.05, 0, 0], [0, 5.05, 0], [0, 0, 5.05]], "born_charges_e": [{"site": "Sr", "mean": 2.54, "tensor": [[2.53, 0, 0], [0, 2.53, 0], [0, 0, 2.54]]}, {"site": "Ca", "mean": 2.5, "tensor": [[2.52, 0, 0], [0, 2.52, 0], [0, 0, 2.47]]}, {"site": "Ti1", "mean": 6.87, "tensor": [[6.92, 0, 0], [0, 6.92, 0], [0, 0, 6.76]]}, {"site": "Ti2", "mean": 6.84, "tensor": [[6.83, 0, 0], [0, 6.83, 0], [0, 0, 6.88]]}, {"site": "O1", "mean": -3.15, "tensor": [[-1.88, 0, 0], [0, -1.88, 0], [0, 0, -5.68]]}, {"site": "O2", "mean": -3.14, "tensor": [[-5.55, 0, 0], [0, -1.94, 0], [0, 0, -1.93]]}, {"site": "O3", "mean": -3.12, "tensor": [[-1.96, 0, 0], [0, -1.96, 0], [0, 0, -5.42]]}, {"site": "O4", "mean": -3.12, "tensor": [[-5.5, 0, 0], [0, -1.93, 0], [0, 0, -1.92]]}]}, "ground_state": {"method": "r²SCAN", "program": "dft", "energy_above_hull_meV_per_atom": 23, "magnetic_order": "none"}, "notes_on_the_results": {"notes": ["The structure's stability wasn't tested in HSE06. In r²SCAN a vibration at Γ is imaginary, at 115i cm⁻¹.", "The remaining notes are on the crystal's structure and ground state.", "Another structure of this formula, one from the Materials Project in space group Pm, lies 11 meV per atom below the crystal."]}, "run_times": {"this_property": ["HSE06 single point (15 atoms, 32 k-points): 5 s on 16 vCPUs (AMD EPYC).", "HSE06 DFPT permittivity and Born charges with their ground state (15 atoms, 32 k-points, 128-point k-mesh for the field's response in a reduced basis, 576-point k-mesh for the sum of the electric susceptibility, 9-point k-mesh for the exact exchange in that response): 18 min on 16 vCPUs (Intel Xeon).", "Together these used 4.7 vCPU-hours."]}}